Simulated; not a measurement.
{"step": "CH3CHC* → CH2CHC* + H*", "face": "Mo₃Si(110)", "about": "Part of a network of reactions for the thermal atomic layer deposition of Mo3Si on itself. The slab was cut from the crystal at rev-vdW-DF2's lattice (a = 4.891 Å), and is 6.7 Å thick, with its lowest 44% of atoms held and Si outermost. In rev-vdW-DF2 it had the lowest surface energy of 15 endings of 5 low-index faces that aren't polar, each in its smallest cell, at chemical potentials midway between those of the film's equilibria with its two neighbouring solids. In rev-vdW-DF2's tests of this slab with Cl, CO and an adatom, a finer k-mesh than the energies' moved an energy of adsorption by up to 0.008 eV (0.5%), a wider cell (where the site was the same) by 0.005 eV (0.3%), and more held layers by 0.05 eV (3.1%), where the percentages are of those energies' mean size.", "method": "Plane-wave PAW DFT in our DFT code. rev-vdW-DF2 made the structures and vibrations, from starts that learned potentials proposed, and r²SCAN+rVV10, optB88-vdW and RPBE are single points on those structures. optB88-vdW is close kin to rev-vdW-DF2, so their agreement shows little, and RPBE has no dispersion, so it binds large fragments too weakly. A star marks what is adsorbed. Each fragment is alone in its cell on a clean face, where a film that grows is crowded and rough. Energies are electronic, with no zero-point energy unless they say so. The slab is Mo48Si24, with its lowest 32 atoms held, in a cell of 1.35 nm² by 25 Å, with a dipole correction. Its k-mesh is 2×2 shifted for structures and 3×3 shifted for energies, which are extrapolated from a Gaussian smearing of 0.2 eV. Each energy had a search for lower electronic states. rev-vdW-DF2's also tested for a magnet, and the other methods have spin only where it found one. Wavenumbers are with the slab held still, so by the reduced mass the stretch of a bond to one of its atoms is too low, by up to about half where that atom is much the lighter. Reactants and products are each at their lowest found, and apart, from runs that aren't among those timed here. Atoms count as bonded within 1.22 times the sum of their covalent radii plus 0.1 Å, and hollows of different stacking aren't told apart.", "search": "The learned potential PET-MAD began 18 scans and 40 guesses with the bonds half made, and refined the lowest, which it also tried at 24 other places. Another learned potential climbed from 32 copies of the lowest tops. DFT tried 3 of the lowest paths, and a lower one may exist. Moves between sites and conformers are taken to be faster than the step. One calculator jumped between all these structures, which is the likely cause of any warning on its trajectory's energy.", "known_errors": ["Against 15 barriers of small molecules on Ru, Rh, Ir and NiAl, derived from measurements (three are those of functionals that match molecular beams, one of them RPBE), the mean absolute error was 0.41 eV (46% of the mean size) in rev-vdW-DF2, 0.50 (55%) in r²SCAN+rVV10, 0.35 (39%) in optB88-vdW and 0.16 (18%) in RPBE. On average rev-vdW-DF2 put the 7 from the gas 0.56 eV (77%) too low, the 5 splittings on the surface 0.29 eV (31%) too low and the 3 recombinations 0.28 eV (22%) too high. In rev-vdW-DF2, 29 differences between them of over 0.2 eV (0.87 on average) were 58% off, and 86% had the right sign. So rev-vdW-DF2 missed our pass mark (0.2 eV and 25%, with differences under 50% off and 85% right in sign). RPBE met it. Trends between faces are barely tested. No measured case had a halogen, a precursor or a large ligand, or was on Mo or a silicide.", "A random 162 steps were searched again on PET-MAD alone, about three times as hard and from another seed. In rev-vdW-DF2 its top was over 0.1 eV lower (about 14% of a typical barrier) in 24, and that much higher in 11. Only 10 of the lower ones were converged saddles that lead to the products, and those were at most 0.5 eV lower.", "As a test of the program alone, VASP made r²SCAN+rVV10 single points on the same structures for 1099 steps of smaller fragments without spin. Its barriers differed from our DFT code's by a mean 0.004 eV (0.6% of their mean size), and by at most 0.03."], "outcome": "The top is a saddle that was converged on DFT's forces, with a negative curvature along its mode. DFT relaxations from its two sides gave the structures before and after it. Those could stop at 0.05 eV/Å, so either may be a shelf and no true minimum.", "top_above_the_reactants_eV": {"rev-vdW-DF2": 1.09, "r²SCAN+rVV10": 1.14, "optB88-vdW": 1.09, "RPBE": 1.07, "range": "0.07 eV, 6% of their mean size (0.05 eV without RPBE)"}, "reaction_energy_eV": {"rev-vdW-DF2": 0.28, "r²SCAN+rVV10": 0.23, "optB88-vdW": 0.38, "RPBE": 0.47, "range": "0.24 eV, 71% of their mean size (0.15 eV without RPBE)", "signs": "agree"}, "rates": {"about": "By transition-state theory, at kT/h over the highest in free energy of the top and the two sides, with no tunnelling, diffusion or count of equivalent paths. Where two fragments meet, a constant is per site, and is to be multiplied by both coverages. The adsorbate's atoms vibrate harmonically on a rigid slab, with imaginary modes and those under 50 cm⁻¹ raised to that, which understates the entropy of what is loosely bound.", "°C": [200, 300, 400], "forward": {"rev-vdW-DF2_zero_point_change_to_the_top_eV": -0.16, "rev-vdW-DF2_prefactor_over_the_top_at_300_°C_per_s": "5.1e+12", "log10_rate_constant_per_s": {"rev-vdW-DF2": [2.8, 4.6, 5.8], "r²SCAN+rVV10": [2.3, 4.2, 5.5], "optB88-vdW": [2.8, 4.5, 5.8], "RPBE": [3.0, 4.7, 6.0], "range": [0.7, 0.5, 0.5], "range_without_RPBE": [0.5, 0.4, 0.3]}}, "backward": {"rev-vdW-DF2_zero_point_change_to_the_top_eV": -0.06, "rev-vdW-DF2_prefactor_over_the_top_at_300_°C_per_s": "3.6e+13", "log10_rate_constant_per_s": {"rev-vdW-DF2": [5.4, 6.9, 8.0], "r²SCAN+rVV10": [4.4, 6.1, 7.3], "optB88-vdW": [6.5, 7.8, 8.7], "RPBE": [7.7, 8.8, 9.6], "range": [3.3, 2.7, 2.3], "range_without_RPBE": [2.1, 1.7, 1.4]}}}, "in_rev-vdW-DF2": {"apart": {"CH3CHC*": "C to 2 Mo and 1 Si; C to 1 Mo", "CH2CHC*": "C to 2 Mo and 1 Si; C to 1 Mo; C to 1 Si", "H*": "H to 3 Mo"}, "along_the_path": {"before": {"eV_against_the_top_on_the_structures_mesh": -1.01, "parting_C4–H7_Å": 1.1, "bonded": "C to 2 Mo and 1 Si; C to 1 Mo"}, "top": {"eV_against_the_top_on_the_structures_mesh": 0.0, "parting_C4–H7_Å": 1.71, "bonded": "C to 2 Mo and 1 Si; H to 1 Si"}, "after": {"eV_against_the_top_on_the_structures_mesh": -0.23, "parting_C4–H7_Å": 2.73, "bonded": "C to 2 Mo and 1 Si; H to 1 Si"}}, "at_the_top": {"bonds_to_the_slab_Å": {"C1–Si(s)": [1.87], "C1–Mo(s)": [2.13, 2.31], "H7–Si(s)": [1.61]}, "own_bonds_Å": {"C1–C2": 1.42, "C2–H3": 1.1, "C2–C4": 1.39, "C4–H5": 1.09, "C4–H6": 1.09}, "bader_charge_e": -1.52, "bader_charges_e": {"C1": -1.19, "C2": 0.01, "H3": 0.03, "C4": -0.07, "H5": 0.04, "H6": 0.04, "H7": -0.38}, "work_function_eV": {"clean": 4.7, "with_it": 4.48}, "d_band_centre_of_the_bonded_atoms_when_clean_eV": -0.28, "largest_move_of_a_slab_atom_Å": 0.18, "wavenumbers_cm-1": "631i 84 207 228 349 362 400 574 673 737 893 951 993 1188 1217 1289 1411 1499 3013 3029 3120", "structure_Å": "C1 0.00 0.00 0.98; C2 0.34 -0.41 2.29; H3 1.23 0.01 2.77; C4 -0.29 -1.49 2.89; H5 0.07 -1.89 3.84; H6 -1.33 -1.72 2.63; H7 0.06 -2.63 1.68; Mo(s) -1.35 -0.65 -0.54; Mo(s) 1.65 -0.46 -0.58; Si(s) 0.11 1.61 0.03; Si(s) 0.17 -2.79 0.07"}}, "run_times": ["a search for a fragment's poses with the learned potential PET-MAD (79 atoms): 485 s on 16 vCPUs (AMD EPYC).", "a search for a step's saddles with the learned potential PET-MAD (79 atoms): 369 s on 16 vCPUs (AMD EPYC).", "rev-vdW-DF2 search for a saddle and its ends in our DFT code, with the learned potential PET-MAD choosing the steps (79 atoms): 2,247 s on 16 vCPUs (Intel Xeon).", "rev-vdW-DF2 relaxation of a slab in our DFT code (72 atoms): 31 s on 16 vCPUs (AMD EPYC).", "rev-vdW-DF2 single point on a slab in our DFT code, with a search for lower electronic states, 3 runs (72 to 79 atoms): 15 to 265 s each on 16 vCPUs (AMD EPYC).", "r²SCAN+rVV10 single point on a slab in our DFT code, with a search for lower electronic states, 2 runs (72 to 79 atoms): 108 to 211 s each on 16 vCPUs (AMD EPYC).", "optB88-vdW single point on a slab in our DFT code, with a search for lower electronic states, 2 runs (72 to 79 atoms): 43 to 170 s each on 16 vCPUs (AMD EPYC, Intel Xeon).", "RPBE single point on a slab in our DFT code, with a search for lower electronic states, 2 runs (72 to 79 atoms): 35 to 46 s each on 16 vCPUs (AMD EPYC).", "searches for saddles and their ends with a learned potential, and not DFT (79 atoms): 6 s on one shared H100.", "rev-vdW-DF2 force constants of an adsorbate by finite differences in our DFT code, 2 runs (79 atoms): 357 to 556 s each on 16 vCPUs (AMD EPYC, Intel Xeon)."]}